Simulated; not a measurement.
{"material": "amorphous SiO₂/largely crystalline HfO₂ with an oxide layer of 50% Ge and 50% Sr, at 3.6×10¹⁴ cations/cm²", "family": "thinner and thicker dipole layers between amorphous silica and largely crystalline hafnia", "design": {"dopant": "Sr", "codopant": "Ge", "share": 50, "cations": 4}, "added_cations_1e14_per_cm2": {"Ge": 1.81, "Sr": 1.81}, "method": "Learned potentials made this structure. NEP89 quenched the two films, and PET-MAD relaxed them, and then, with every mass set to 25 u, melted the middle of the stack at 5000 K, held it at 3200 K for 4.5 ps, cooled it to 1400 K in 9 ps and then to 100 K, and relaxed it. r²SCAN at 500 eV (PAW, Γ point, dipole correction) then relaxed it for up to 12 steps, towards 0.12 eV/Å. Atoms tagged 0 stayed where the potentials put them, and those tagged 2 moved as one body. The undoped stacks' and crystalline oxides' values were calculated beforehand in the DFT code, with the same PAW files. A threshold shift is the vacuum step of a blank, which is the same stack with a layer of HfO₂, less this stack's. The blank's layer has as many cations as this one. What HSE06 adds to the blank is taken from a blank with eight. No cell was tested for whether bonds still join the silica to the hafnia.", "check_against_measurements": "At this dose the method failed its check. With La, Al and Y, mean shifts from the blank were 0.165 V off, where predicting no shift gives 0.166, though the three came out in the measured order. From the stack with no layer, which wasn't the check's zero, they were 0.05 V off. The measured values were interpolated or scaled from other doses, and the other elements and quantities are unchecked at this one. No measured shift was compared for Ge. Measured with Sr alone, in other stacks: the most negative of five caps of unknown dose (Kirsch et al., Applied Physics Letters, 2008), whose shifts were 0.25 to 0.6 V in size (Sivasubramani et al., VLSI Symposium 2007).", "limits": "There is no silicon channel, gate metal or fixed charge, and the layer was put at the interface by hand. The potentials have no explicit long-range electrostatics. PET-MAD's energies favour large dipoles more than r²SCAN's do, so it probably exaggerates differences between layers. The slab's free faces can set its gap. The melt's height is fixed by an assumed volume for each oxide, which the added thickness mostly repeats.", "note": "This is one small glass. Its step scatters from glass to glass by 0.6 to 1.2 V, depending on the layer, so only the mean of many is a prediction. A state's shares are as the DFT code divides it among the atoms, and another division would give other shares.", "zero_of_the_shifts": "The blank only adds HfO₂ to HfO₂, which should shift nothing, yet its vacuum step lies 0.21 ± 0.05 V from that of the stack with no layer, for an unknown cause. So the zero of these shifts is unsure by about that much, and those from the blank were mostly more negative than the measured ones.", "threshold_shift_of_all_cells_V": {"mean": -0.44, "standard_error": 0.072, "cells": 128, "mean_from_the_stack_with_no_layer": -0.226}, "r2SCAN": {"vacuum_step_hafnia_less_silica_eV": -1.73, "slab_gap_eV": 3.687, "highest_filled_state_shares": {"Si": 0.03, "O": 0.96, "Hf": 0.0, "Sr": 0.01, "Ge": 0.0}, "lowest_empty_state_shares": {"Si": 0.02, "O": 0.45, "Hf": 0.49, "Sr": 0.01, "Ge": 0.04}, "threshold_shift_V": 0.392, "largest_force_left_eV_per_angstrom": 0.108, "dopants": {"Ge": {"effective_coordination_number": 4.42, "oxygen_bond_angstrom": 1.788, "share_of_its_oxygens_on_Si": 0.56, "share_of_its_oxygens_on_Hf": 0.56}, "Sr": {"effective_coordination_number": 4.83, "oxygen_bond_angstrom": 2.535, "share_of_its_oxygens_on_Si": 0.73, "share_of_its_oxygens_on_Hf": 0.55}}, "Si_O_Si_bridges": 42, "oxygens_on_one_Si": 12, "O_O_bonds": 0}, "structure_from_the_learned_potentials": {"cell_angstrom": [10.5, 10.5, 28.0], "elements": "Si O O O O Si Si O O O Si O Si O O Si Si O Si Si O O O O O O O Si O O Si O O O O O O O Si O Si Si O O Si O Si O O O O Si O O O O Si O O O Si O O Si O O Si O O Si Si Si O O O O Hf O O Hf Hf O O O O O Hf O O O O O Hf O O O Hf O O O O O O Hf O O Hf Hf Hf O O O O O Hf O O Hf Hf Hf O O Hf O O Hf O O O O Hf Hf O O Hf O Hf O Hf Hf O Hf Hf O Sr O Sr Ge O O O O Ge O", "tags": "1111101001001000110101010100110100111100100110101001001000011110010110111121112112111211121211222122111121221212211111122222212121221122221222221111111111", "positions_angstrom": [[9.867, 3.592, 14.109], [7.211, 8.799, 11.886], [0.465, 10.484, 12.164], [8.881, 0.414, 13.422], [9.461, 4.894, 13.14], [1.683, 9.349, 5.986], [9.454, 6.047, 9.676], [3.358, 4.165, 8.581], [4.925, 0.256, 5.743], [8.946, 6.829, 10.997], [9.61, 0.079, 6.17], [5.833, 0.377, 8.21], [4.165, 1.254, 11.208], [0.012, 7.313, 8.862], [5.95, 8.423, 5.414], [5.747, 9.278, 8.48], [8.522, 2.825, 10.035], [3.657, 1.772, 9.79], [7.364, 8.308, 6.258], [6.204, 2.828, 12.349], [2.105, 6.207, 7.829], [3.343, 4.997, 14.737], [8.967, 1.576, 5.992], [0.416, 4.028, 15.193], [4.511, 8.769, 7.534], [5.574, 8.661, 9.897], [7.072, 8.589, 7.841], [4.584, 9.181, 5.94], [9.412, 1.725, 10.908], [2.905, 0.503, 11.874], [1.116, 0.447, 8.291], [4.603, 2.642, 11.949], [8.209, 4.13, 6.682], [3.106, 8.949, 5.262], [10.33, 9.499, 15.294], [2.935, 6.438, 12.73], [7.136, 2.762, 10.989], [5.428, 0.243, 11.365], [8.014, 2.541, 6.914], [8.266, 6.064, 8.582], [8.311, 7.632, 12.224], [0.682, 6.831, 7.457], [0.907, 7.991, 6.379], [0.066, 2.455, 13.126], [5.719, 9.141, 11.399], [1.533, 2.036, 8.276], [9.883, 1.156, 12.367], [8.243, 2.182, 8.486], [1.57, 5.031, 10.245], [2.145, 10.183, 7.298], [6.48, 2.259, 6.506], [1.714, 10.053, 11.27], [10.131, 0.107, 7.727], [10.202, 5.732, 6.801], [6.375, 1.745, 13.586], [7.892, 6.78, 6.089], [8.597, 5.654, 7.033], [3.987, 2.076, 7.316], [8.492, 9.428, 5.85], [9.447, 8.352, 13.091], [3.231, 6.582, 14.402], [3.6, 6.566, 10.094], [9.261, 4.324, 10.019], [5.31, 1.259, 6.947], [0.48, 10.253, 5.292], [2.107, 8.499, 11.32], [3.064, 2.584, 8.514], [1.34, 10.398, 9.765], [4.567, 8.258, 12.086], [2.675, 5.5, 9.149], [3.3, 7.408, 11.465], [9.163, 9.492, 14.22], [1.828, 0.008, 17.173], [7.153, 5.415, 15.384], [2.003, 9.33, 20.924], [2.081, 5.272, 17.141], [7.296, 9.735, 17.115], [8.92, 0.43, 17.054], [9.002, 9.33, 20.922], [2.134, 1.485, 18.492], [2.131, 6.596, 18.603], [3.754, 9.004, 22.736], [6.18, 7.909, 17.035], [5.707, 0.117, 16.017], [0.3, 5.404, 19.094], [1.999, 1.357, 20.722], [0.358, 4.074, 17.263], [1.896, 2.738, 16.872], [3.751, 5.413, 19.209], [5.502, 4.078, 20.922], [7.226, 2.881, 18.944], [9.003, 4.082, 20.926], [5.289, 6.515, 18.519], [9.16, 5.52, 17.073], [3.752, 1.311, 22.676], [0.252, 6.563, 22.687], [3.754, 10.443, 21.206], [0.36, 2.677, 18.829], [7.253, 6.562, 22.682], [2.004, 4.082, 20.921], [8.682, 8.455, 17.791], [5.305, 5.037, 17.168], [3.878, 0.361, 19.066], [5.516, 1.705, 18.683], [0.255, 3.752, 22.736], [7.009, 0.145, 18.903], [5.502, 7.857, 22.312], [0.252, 10.445, 21.207], [7.409, 4.253, 17.266], [7.251, 3.752, 22.738], [4.081, 2.376, 15.185], [0.252, 9.005, 22.735], [9.0, 1.358, 20.726], [3.915, 2.773, 18.272], [6.56, 7.296, 15.136], [6.349, 4.34, 12.886], [3.712, 7.743, 18.171], [9.068, 1.723, 18.647], [9.246, 6.725, 18.596], [9.002, 7.858, 22.313], [9.004, 6.609, 20.728], [3.754, 6.562, 22.684], [5.502, 2.606, 22.312], [5.5, 1.357, 20.726], [0.252, 1.312, 22.679], [3.549, 3.889, 16.476], [7.251, 9.003, 22.737], [0.57, 7.835, 18.191], [5.5, 6.605, 20.729], [4.737, 7.292, 14.593], [9.003, 2.606, 22.312], [2.002, 7.859, 22.316], [0.088, 0.168, 19.085], [7.294, 5.715, 18.902], [0.253, 5.197, 21.213], [5.504, 9.328, 20.92], [3.754, 5.195, 21.211], [7.253, 1.31, 22.683], [0.058, 9.595, 17.291], [7.253, 5.194, 21.21], [2.001, 6.609, 20.731], [2.003, 2.606, 22.308], [7.254, 10.444, 21.209], [3.752, 3.752, 22.736], [3.585, 9.206, 16.25], [7.757, 9.011, 15.023], [2.172, 4.119, 12.441], [7.767, 4.876, 13.763], [7.46, 6.677, 13.257], [2.273, 7.543, 15.186], [8.333, 3.281, 14.549], [9.042, 3.07, 17.151], [5.681, 1.72, 15.219], [6.324, 2.528, 16.66]]}, "structure_after_r2SCAN": {"cell_angstrom": [10.5, 10.5, 28.0], "elements": "Si O O O O Si Si O O O Si O Si O O Si Si O Si Si O O O O O O O Si O O Si O O O O O O O Si O Si Si O O Si O Si O O O O Si O O O O Si O O O Si O O Si O O Si O O Si Si Si O O O O Hf O O Hf Hf O O O O O Hf O O O O O Hf O O O Hf O O O O O O Hf O O Hf Hf Hf O O O O O Hf O O Hf Hf Hf O O Hf O O Hf O O O O Hf Hf O O Hf O Hf O Hf Hf O Hf Hf O Sr O Sr Ge O O O O Ge O", "tags": "1111101001001000110101010100110100111100100110101001001000011110010110111121112112111211121211222122111121221212211111122222212121221122221222221111111111", "positions_angstrom": [[9.985, 3.762, 13.951], [7.282, 8.932, 11.829], [0.563, 10.599, 12.174], [8.966, 0.577, 13.359], [9.538, 5.052, 12.995], [1.683, 9.349, 5.986], [9.464, 6.082, 9.659], [3.358, 4.165, 8.581], [4.925, 0.256, 5.743], [8.964, 6.909, 10.951], [9.61, 0.079, 6.17], [5.833, 0.377, 8.21], [4.225, 1.317, 11.192], [0.012, 7.313, 8.862], [5.95, 8.423, 5.414], [5.747, 9.278, 8.48], [8.577, 2.878, 9.993], [3.668, 1.781, 9.782], [7.364, 8.308, 6.258], [6.27, 2.946, 12.277], [2.105, 6.207, 7.829], [3.571, 5.245, 14.691], [8.967, 1.576, 5.992], [0.564, 4.241, 15.002], [4.511, 8.769, 7.534], [5.603, 8.682, 9.9], [7.072, 8.589, 7.841], [4.584, 9.181, 5.94], [9.482, 1.79, 10.846], [2.998, 0.529, 11.873], [1.116, 0.447, 8.291], [4.669, 2.729, 11.893], [8.209, 4.13, 6.682], [3.106, 8.949, 5.262], [10.454, 9.658, 15.176], [3.057, 6.553, 12.693], [7.197, 2.845, 10.935], [5.508, 0.334, 11.318], [8.014, 2.541, 6.914], [8.266, 6.064, 8.582], [8.376, 7.762, 12.158], [0.682, 6.831, 7.457], [0.907, 7.991, 6.379], [0.196, 2.601, 13.008], [5.777, 9.233, 11.373], [1.533, 2.036, 8.276], [9.988, 1.286, 12.307], [8.243, 2.182, 8.486], [1.634, 5.043, 10.293], [2.145, 10.183, 7.298], [6.48, 2.259, 6.506], [1.778, 10.112, 11.267], [10.131, 0.107, 7.727], [10.202, 5.732, 6.801], [6.459, 1.879, 13.522], [7.892, 6.78, 6.089], [8.597, 5.654, 7.033], [3.987, 2.076, 7.316], [8.492, 9.428, 5.85], [9.529, 8.49, 12.998], [3.416, 6.816, 14.324], [3.623, 6.616, 10.045], [9.327, 4.366, 9.974], [5.31, 1.259, 6.947], [0.48, 10.253, 5.292], [2.144, 8.554, 11.288], [3.064, 2.584, 8.514], [1.349, 10.429, 9.769], [4.598, 8.383, 12.048], [2.675, 5.5, 9.149], [3.363, 7.491, 11.398], [9.273, 9.647, 14.116], [2.025, 0.32, 16.985], [7.339, 5.55, 15.277], [2.222, 9.687, 20.77], [2.288, 5.561, 16.997], [7.521, 10.024, 17.006], [9.125, 0.741, 16.89], [9.22, 9.687, 20.769], [2.314, 1.783, 18.339], [2.342, 6.908, 18.443], [3.972, 9.361, 22.583], [6.399, 8.219, 16.964], [5.881, 0.525, 16.123], [0.517, 5.728, 18.938], [2.218, 1.715, 20.569], [0.558, 4.373, 17.082], [2.114, 3.05, 16.739], [3.959, 5.754, 19.057], [5.721, 4.436, 20.769], [7.416, 3.169, 18.798], [9.222, 4.439, 20.772], [5.492, 6.892, 18.412], [9.344, 5.861, 16.926], [3.971, 1.668, 22.523], [0.47, 6.92, 22.533], [3.973, 10.8, 21.052], [0.553, 3.003, 18.657], [7.471, 6.919, 22.528], [2.222, 4.439, 20.767], [8.909, 8.794, 17.726], [5.523, 5.455, 17.041], [4.081, 0.661, 18.909], [5.706, 1.969, 18.5], [0.474, 4.109, 22.582], [7.264, 0.461, 18.785], [5.721, 8.215, 22.159], [0.47, 10.802, 21.053], [7.601, 4.587, 17.204], [7.47, 4.109, 22.584], [4.192, 2.64, 15.077], [0.47, 9.363, 22.582], [9.219, 1.715, 20.572], [4.11, 3.092, 18.212], [6.73, 7.44, 15.115], [6.412, 4.463, 12.81], [3.901, 8.078, 18.007], [9.259, 2.036, 18.486], [9.474, 7.044, 18.457], [9.22, 8.215, 22.159], [9.222, 6.966, 20.575], [3.972, 6.919, 22.531], [5.72, 2.964, 22.158], [5.719, 1.714, 20.572], [0.471, 1.669, 22.525], [3.792, 4.193, 16.423], [7.469, 9.36, 22.583], [0.79, 8.149, 18.029], [5.719, 6.962, 20.575], [4.932, 7.52, 14.52], [9.221, 2.964, 22.158], [2.22, 8.216, 22.162], [0.328, 0.508, 18.923], [7.512, 6.046, 18.799], [0.471, 5.554, 21.06], [5.722, 9.686, 20.766], [3.972, 5.553, 21.057], [7.472, 1.668, 22.529], [0.271, 9.895, 17.14], [7.472, 5.551, 21.057], [2.22, 6.966, 20.578], [2.221, 2.964, 22.154], [7.472, 10.802, 21.055], [3.971, 4.11, 22.582], [3.787, 9.52, 16.063], [7.871, 9.198, 14.936], [2.358, 4.213, 12.531], [7.862, 5.004, 13.644], [7.533, 6.821, 13.199], [2.47, 7.812, 15.077], [8.465, 3.394, 14.381], [9.219, 3.393, 17.004], [5.807, 2.037, 15.148], [6.403, 2.976, 16.522]]}, "run_times": ["melt and quench of 2 cells with the learned potential PET-MAD, 64 runs (154 atoms): 1,842 to 5,367 s each on 4 vCPUs (AMD EPYC, Intel Xeon).", "r²SCAN relaxation, 128 runs (154 atoms): 109 to 813 s each on 16 vCPUs (AMD EPYC, Intel Xeon).", "HSE06 single point, 4 runs (154 atoms): 447 to 645 s each on 16 vCPUs (AMD EPYC)."]}